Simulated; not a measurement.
{"formula": "Zn4TeSe3", "space_group": "R3m", "property": "point defect", "of": {"defect": "Zn vacancy", "site": ["Zn", "3a", 0, 0, 0]}, "method": {"name": "HSE06 supercell at one k-point, with the atoms held where r²SCAN+rVV10 left them after a search in PBEsol, and corrected for its size", "program": "VASP 6.6.1, with our DFT code for the band gap and the permittivities, and pydefect 0.10.1 for the correction", "known_error": "This sort of defect wasn't checked systematically, but donors' levels deeper than 0.1 eV were 0.3 eV from measured ones on average, and anion vacancies' 0.5 eV."}, "notes": ["Charges from +4 to −2 were calculated, in a supercell of 56 atoms whose images lie 10.8 Å apart. There, at one mean-value k-point, away from Γ, VASP relaxed 28 defect structures with PBEsol, and then, with r²SCAN+rVV10, the best at each charge that the defect held. A relaxation stops, often at its first step in the second functional, once it is predicted to gain under 4 meV more in the first or 8 meV in the second, and that gain is counted. One that runs out of steps may have up to 50 meV left. The size correction (after Kumagai and Oba) uses a static permittivity of 9.6 to 9.8 by axis. Of three sites it is on the one that is lowest at a charge of −2, by 0.15 and 0.15 eV in PBEsol. Its other charges were started only there, and on another site its levels may differ. Of the four sites that Zn has, only three were calculated.", "At a charge of 0 or above, the vacancy's holes can bond the anions around it in many ways. So further starting structures brought those anions together, or moved one towards the empty site. The most promising new structures, if any, were also relaxed in r²SCAN+rVV10, and count where it finds them clearly lower. A still lower one isn't ruled out.", "The remaining notes are on the crystal's structure and ground state.", "Without spin–orbit coupling, a narrow gap in r²SCAN+rVV10 of a compound of Sb, Te, Hg or Tl can be too wide as well as too narrow.", "With spin–orbit coupling a gap in r²SCAN+rVV10 is usually too narrow, so it needn't be nearer the real one than the gap without."], "caution": "Some of these results are doubtful; see the notes after them.", "values": {"host_band_gap_eV": 1.52, "stable_charges": [0, -1, -2], "transition_levels": [{"charges": "0/-1", "above_valence_band_eV": null, "below_conduction_band_eV": null}, {"charges": "-1/-2", "above_valence_band_eV": 0.97, "below_conduction_band_eV": 0.55}]}, "structure": {"cell": {"a": 4.07, "c": 39.843}, "sites": [["Zn", "3a", 0, 0, 0], ["Zn", "3a", 0, 0, 0.2418], ["Zn", "3a", 0, 0, 0.4943], ["Zn", "3a", 0, 0, 0.7469], ["Te", "3a", 0, 0, 0.3077], ["Se", "3a", 0, 0, 0.061], ["Se", "3a", 0, 0, 0.5557], ["Se", "3a", 0, 0, 0.8083]], "relaxed_in": "r²SCAN+rVV10", "starting_structure": "a calculated one from the Alexandria database"}, "ground_state": {"method": "r²SCAN+rVV10", "program": "our DFT code", "energy_above_hull_meV_per_atom": 23, "magnetic_order": "none"}, "notes_on_the_results": {"notes": ["VASP then ran HSE06 on three of the defect's structures and on the perfect cell, with the atoms held. Those are the states that were stable in r²SCAN or might become so, and the hybrid hasn't tested any other charge. The valence-band top is the perfect cell's highest level, moved by r²SCAN's step from its k-point to the true top, and the gap of 1.5 eV is HSE06's by our DFT code. These values leave out spin–orbit coupling, which narrows the ground state's gap by 0.27 eV.", "A carrier is widely spread in the hybrid. In so small a cell its exchange with itself and the size correction then make its level too deep, so that isn't settled. In our tests such acceptors came out 0.15 to 0.35 eV deeper than measured.", "As the Fermi level rises through the gap, the defect's charge goes from 0 to −1, then −2. (0/−1) isn't settled, and came out 0.21 eV above the valence-band top and 1.30 eV below the conduction-band bottom. (−1/−2) lies 0.97 eV above the valence-band top and 0.55 eV below the conduction-band bottom. No positive state was found to be stable in the gap.", "Counting from the valence-band top, the study from r²SCAN+rVV10's energies, in the same gap, has (0/−1) not settled; (−1/−2) at 0.71 eV.", "At a charge of −2, its nearest Se (at first 2.43 Å away) moves about 0.15 Å inwards, and its 3 nearest Te (at first 2.56 Å away) move about 0.25 Å inwards. At a charge of −1, with one unpaired electron and 54% of the atoms' spin on two Te, its nearest Se (at first 2.43 Å away) moves about 0.15 Å inwards, and its 3 nearest Te (at first 2.56 Å away) move about 0.25 Å inwards. At a charge of 0, its nearest Se (at first 2.43 Å away) moves about 0.15 Å inwards, and its 3 nearest Te (at first 2.56 Å away) move about 0.3 Å inwards.", "At a charge of 0 a carrier has a wide orbital, which in so small a cell gains up to 0.10 eV too much by exchange with itself, so it may be bound that much less."]}, "run_times": {"this_property": ["Our DFT code, r²SCAN single point, 2 runs (8 atoms): 8 s (64 k-points) and 9 s (256 k-points) on 4 vCPUs.", "Our DFT code, r²SCAN single point with band energies, 3 runs (8 atoms): from 7 s (64 k-points, bands at 3 k-points) to 22 s (64 k-points, bands at 48 k-points) on 4 vCPUs, summing to 36 s.", "Our DFT code, HSE06 single point (8 atoms, 100 k-points): 50 s on 16 vCPUs (AMD EPYC).", "Our DFT code, r²SCAN DFPT Γ-point phonons, permittivity and Born charges with their ground state (8 atoms, 128 k-points, 432-point k-mesh for the density and further k-points of its own for the field's response): 63 s on 16 vCPUs (AMD EPYC).", "pydefect, finite-size charge corrections, 31 runs: 2 to 3 s each on 4 vCPUs, summing to 74 s.", "Its runs, timed or not, include those on the perfect crystal, and the semilocal search for the defect's structures."]}}